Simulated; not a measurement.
{"formula": "YTaO4", "space_group": "P2/c", "property": "relaxed structure and ground state", "method": {"name": "PBE0", "program": "dft", "in_general": "The crystal is relaxed with density functional theory in a plane-wave PAW code, using PBE0, a hybrid functional with a quarter of exact exchange, with spin. DFT starts from a learned potential's guess (PET-MAD or PET-OMat) where that lies near the starting structure, and from the starting structure too where the guess goes far. A few collinear magnetic orders are tried wherever a moment survives, and the relaxation keeps the starting symmetry unless such an order lowers it. All this is at 0 K, for perfectly ordered crystals, without zero-point energy, spin–orbit coupling, a Hubbard U or long-range dispersion forces. Here r²SCAN relaxes each crystal first and searches its magnetic orders. PBE0 then relaxes it again on a coarser k-mesh, and its energy is corrected to the usual mesh by the change that r²SCAN shows between the two. In HSE06, where we tested it, that leaves an error of about 2 meV per atom in an insulator, and up to 20 in a metal. Where both functionals give a crystal no moments and a gap of over 0.15 eV, and r²SCAN shows that the coarser mesh displaces its structure, that is corrected in the same way."}, "values": {"volume_Å3_per_atom": 12.26, "density_g_per_cm3": 7.54, "formation_energy_eV_per_atom": -3.419, "band_gap_eV": 6.53, "least_direct_gap_eV": 6.93, "magnetic_order": "none"}, "structure": {"cell": {"a": 5.11, "b": 5.473, "c": 5.292, "beta": 96.47}, "sites": [["Y", "2e", 0, 0.2316, 0.25], ["Ta", "2f", 0.5, 0.6926, 0.25], ["O", "4g", 0.2504, 0.0874, 0.6005], ["O", "4g", 0.2703, 0.4346, 0.9972]], "relaxed_in": "PBE0", "starting_structure": "a measured one from the Crystallography Open Database", "before_relaxation": {"space_group": "P2/c", "cell": {"a": 5.111, "b": 5.451, "c": 5.298, "beta": 96.45}, "sites": [["Y", "2e", 0, 0.2342, 0.25], ["Ta", "2f", 0.5, 0.6944, 0.25], ["O", "4g", 0.252, 0.084, 0.602], ["O", "4g", 0.268, 0.434, 0.989]]}}, "measured": ["Measured at an unlisted temperature: a = 5.111 Å, b = 5.451 Å, c = 5.298 Å and β = 96.45° (Brixner and Chen, Journal of the Electrochemical Society 130, 2435, 1983; COD 1535553). The relaxed volume is 0.3% larger. In the measured cell, the relaxed fractional coordinates put every atom within 0.05 Å of its measured place."], "notes_on_the_results": {"notes": ["Relaxed YTaO₄: space group P2/c, 12 atoms in the primitive cell, 12.26 Å³ per atom, 7.54 g/cm³", "Neighbours: Y has 8 O at 2.27 to 2.56 Å. Ta has 6 O (2 at 1.86, 2 at 1.98 and 2 at 2.19 Å). O1 has 1 Ta at 1.86 Å and 2 Y at 2.27 and 2.35 Å. O2 has 2 Ta at 1.98 and 2.19 Å and 2 Y at 2.31 and 2.56 Å. The shortest Ta–Ta distance is 3.38 Å, Y–Ta 3.49 Å and Y–Y 3.66 Å.", "Formation energy: −3.419 eV per atom, from hcp Y (space group P6_3/mmc, ferromagnetic in the lowest state that our search found in PBE0, unlike the real metal), bcc Ta (space group Im-3m) and O₂ molecules.", "Magnetism: no moments.", "r²SCAN had relaxed the crystal to 12.27 Å³ per atom.", "Band gap (PBE0): 6.53 eV, indirect, from Γ to a point near k = (0.34, 0.5, 0.36). The least direct gap is 6.93 eV, at a point near k = (0.26, 0.3, 0.3). On this structure r²SCAN's gap is 4.64 eV, and its least direct gap is 5.01 eV. Here k is in the reciprocal axes of the conventional cell."]}, "run_times": {"this_calculation": ["r²SCAN single point, 4 runs (12 atoms): from 5 s (3×3×3 k-mesh) to 22 s (280 k-points) on 4 vCPUs, summing to 51 s.", "r²SCAN relaxation (12 atoms, 72 k-points, 6 steps): 18 s on 4 vCPUs (Intel Xeon).", "PBE0 relaxation (12 atoms, 3×3×3 k-mesh, 7 steps): 56 s on 16 vCPUs (Intel Xeon).", "r²SCAN single point with band energies (12 atoms, 72 k-points, bands at 148 k-points): 7 s on 16 vCPUs (AMD EPYC).", "r²SCAN single point with band energies, 2 runs (12 atoms, 72 k-points): 8 s (bands at 30 k-points) and 11 s (bands at 44 k-points) on 4 vCPUs (AMD EPYC).", "PBE0 single point with band energies (12 atoms, 40 k-points, bands at 5 k-points): 23 s on 16 vCPUs (Intel Xeon).", "Together these used 29 vCPU-minutes."]}}